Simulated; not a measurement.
{"formula": "LaSe2Br2", "space_group": "P-1", "property": "band gap", "method": {"name": "HSE06, without phonons or spin–orbit coupling, but for the values that name the coupling", "program": "dft", "known_error": "In our tests on 150 semiconductors to which it gave 1 to 4 eV, HSE06 missed the measured gap by 0.3 eV on average, and was up to about 1 eV too narrow in ionic ones."}, "notes": ["HSE06's band edges were sought on its k-mesh, at points where the ground state's bands lie at or near their edges, and where its own levels pointed to a narrower gap. So a place that symmetry doesn't fix is usually taken from those bands, and is only rough.", "Coordinates of k are in the reciprocal axes of the conventional cell."], "caution": "The crystal's structure or ground state is in some doubt; see the notes after the results.", "structure": {"cell": {"a": 7.469, "b": 8.071, "c": 8.077, "alpha": 133.41, "beta": 109.65, "gamma": 86.27}, "sites": [["La", "2i", 0.167, -0.0688, 0.2657], ["Se", "2i", 0.1157, 0.3194, 0.2647], ["Se", "2i", 0.1779, 0.866, 0.8469], ["Br", "2i", 0.1657, 0.3224, 0.7876], ["Br", "2i", 0.4282, 0.7797, 0.4893]], "relaxed_in": "r²SCAN+rVV10", "starting_structure": "a calculated one from the Alexandria database"}, "values": {"band_gap_eV": 1.13, "gap_type": "indirect", "valence_top_at": "zone-boundary point k = (0.5, 0, 0)", "conduction_bottom_at": "near k = (0.27, 0.09, −0.58)", "least_direct_gap_eV": 1.53, "least_direct_gap_at": "zone-boundary point k = (0, 0, 0.5)", "band_gap_with_spin_orbit_eV": 1.14}, "ground_state": {"method": "r²SCAN+rVV10", "program": "dft", "energy_above_hull_meV_per_atom": 91, "band_gap_eV": 0.78, "magnetic_order": "none"}, "notes_on_the_results": {"notes": ["The gap with spin–orbit coupling is HSE06's, plus the 0.01 eV that the coupling adds to the gap in r²SCAN on this structure.", "The remaining notes are on the crystal's structure and ground state.", "The crystal's relaxation moved far from the starting structure.", "The crystal's strongest bonds, judged by their lengths, formed layers before its relaxation, and now form a three-dimensional network.", "Started from a learned potential's guess instead, DFT relaxes the crystal into another form, with space group C2/m and 31.14 Å³ per atom, which is 9 meV per atom lower, and which the energy above the hull doesn't count."]}, "run_times": {"this_property": ["HSE06 single point with band energies (10 atoms, 60 k-points, bands at 9 k-points): 19 s on 32 vCPUs (AMD EPYC).", "r²SCAN single point (10 atoms, 36 k-points): 13 s on 4 vCPUs (Intel Xeon).", "r²SCAN single point (10 atoms, 144 k-points): 6 s on 16 vCPUs (AMD EPYC).", "r²SCAN single point with band energies, 2 runs (10 atoms, 80 k-points): 20 s (bands at 103 k-points) and 28 s (bands at 228 k-points) on 16 vCPUs (Intel Xeon).", "r²SCAN+SOC single point with band energies (10 atoms, 60 k-points, with a search for the band edges over many further k-points): 36 s on 16 vCPUs (Intel Xeon).", "Together these used 35 vCPU-minutes.", "Of these, the runs added for a study of the band edges with spin–orbit coupling (methods run: r²SCAN, r²SCAN+SOC) used 25 vCPU-minutes.", "A calculation may also rest on runs that weren't added for it."]}}